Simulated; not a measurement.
{"formula": "C16H10FNOS", "space_group": "P-1", "property": "electric field gradients and quadrupole couplings", "method": {"name": "r²SCAN+rVV10", "program": "dft", "known_error": "In our tests on 74 crystals, 83 quadrupole couplings of various elements lay typically 10% from the measured ones, and within 25% four times in five, though small ones can be far off."}, "notes": ["The gradients are for atoms at rest. Vzz is the tensor's principal value of largest size. A coupling is the size of eQVzz/h, for the isotope's tabulated quadrupole moment Q (Stone, IAEA, INDC(NDS)-0833, 2021). A site's number counts its element's sites in the structure's order.", "Our tests had no ²H, and no ¹⁴N in a molecule. Where water or a CH₃, NH₃ or NH₄ group turns, a measured coupling is an average, and can be far smaller.", "The remaining notes are on the crystal's structure and ground state.", "In a crystal of molecules, the gap in r²SCAN+rVV10 was typically 35 to 45% narrower than by G₀W₀ in our tests."], "caution": "Some of these results are doubtful; see the notes after them.", "values": {"sites": {"C1": {"Vzz_1e21_V_per_m2": 3.61, "asymmetry": 0.13}, "C2": {"Vzz_1e21_V_per_m2": 2.37, "asymmetry": 0.48}, "C3": {"Vzz_1e21_V_per_m2": 4.39, "asymmetry": 0.29}, "C4": {"Vzz_1e21_V_per_m2": 1.75, "asymmetry": 0.21}, "C5": {"Vzz_1e21_V_per_m2": 3.07, "asymmetry": 0.08}, "C6": {"Vzz_1e21_V_per_m2": 3.34, "asymmetry": 0.09}, "C7": {"Vzz_1e21_V_per_m2": 2.98, "asymmetry": 0.13}, "C8": {"Vzz_1e21_V_per_m2": 2.5, "asymmetry": 0.22}, "C9": {"Vzz_1e21_V_per_m2": -3.28, "asymmetry": 0.33}, "C10": {"Vzz_1e21_V_per_m2": -4.65, "asymmetry": 0.77}, "C11": {"Vzz_1e21_V_per_m2": -1.71, "asymmetry": 0.9}, "C12": {"Vzz_1e21_V_per_m2": 2.42, "asymmetry": 0.2}, "C13": {"Vzz_1e21_V_per_m2": 3.09, "asymmetry": 0.12}, "C14": {"Vzz_1e21_V_per_m2": 3.49, "asymmetry": 0.1}, "C15": {"Vzz_1e21_V_per_m2": 2.96, "asymmetry": 0.07}, "C16": {"Vzz_1e21_V_per_m2": -2.93, "asymmetry": 0.06}, "H1": {"Vzz_1e21_V_per_m2": 2.88, "asymmetry": 0.1, "isotope": "2H", "quadrupole_coupling_size_MHz": 0.199, "highest_NQR_line_MHz": 0.154}, "H2": {"Vzz_1e21_V_per_m2": 2.84, "asymmetry": 0.03, "isotope": "2H", "quadrupole_coupling_size_MHz": 0.196, "highest_NQR_line_MHz": 0.149}, "H3": {"Vzz_1e21_V_per_m2": 2.87, "asymmetry": 0.06, "isotope": "2H", "quadrupole_coupling_size_MHz": 0.198, "highest_NQR_line_MHz": 0.152}, "H4": {"Vzz_1e21_V_per_m2": 2.89, "asymmetry": 0.07, "isotope": "2H", "quadrupole_coupling_size_MHz": 0.2, "highest_NQR_line_MHz": 0.153}, "H5": {"Vzz_1e21_V_per_m2": 2.89, "asymmetry": 0.06, "isotope": "2H", "quadrupole_coupling_size_MHz": 0.2, "highest_NQR_line_MHz": 0.153}, "H6": {"Vzz_1e21_V_per_m2": 2.79, "asymmetry": 0.06, "isotope": "2H", "quadrupole_coupling_size_MHz": 0.193, "highest_NQR_line_MHz": 0.148}, "H7": {"Vzz_1e21_V_per_m2": 2.81, "asymmetry": 0.06, "isotope": "2H", "quadrupole_coupling_size_MHz": 0.194, "highest_NQR_line_MHz": 0.149}, "H8": {"Vzz_1e21_V_per_m2": 2.84, "asymmetry": 0.06, "isotope": "2H", "quadrupole_coupling_size_MHz": 0.196, "highest_NQR_line_MHz": 0.15}, "H9": {"Vzz_1e21_V_per_m2": 2.87, "asymmetry": 0.05, "isotope": "2H", "quadrupole_coupling_size_MHz": 0.198, "highest_NQR_line_MHz": 0.151}, "H10": {"Vzz_1e21_V_per_m2": 2.88, "asymmetry": 0.06, "isotope": "2H", "quadrupole_coupling_size_MHz": 0.199, "highest_NQR_line_MHz": 0.152}, "O": {"Vzz_1e21_V_per_m2": -14.7, "asymmetry": 0.02, "isotope": "17O", "quadrupole_coupling_size_MHz": 9.07, "highest_NQR_line_MHz": 2.72}, "N": {"Vzz_1e21_V_per_m2": -7.75, "asymmetry": 0.38, "Vzz_axis": "towards a neighbouring C", "isotope": "14N", "quadrupole_coupling_size_MHz": 3.83, "highest_NQR_line_MHz": 3.24}, "S": {"Vzz_1e21_V_per_m2": 22.2, "asymmetry": 0.98, "isotope": "33S", "quadrupole_coupling_size_MHz": 37.3, "highest_NQR_line_MHz": 21.4}, "F": {"Vzz_1e21_V_per_m2": 27.1, "asymmetry": 0.21}}}, "structure": {"cell": {"a": 8.699, "b": 8.951, "c": 9.411, "alpha": 86.97, "beta": 75.43, "gamma": 66.29}, "sites": [["C", "2i", 0.033, 0.0985, 0.3017], ["C", "2i", 0.047, 0.1681, 0.4249], ["C", "2i", 0.0978, 0.6784, 0.5063], ["C", "2i", 0.1038, 0.6107, 0.3676], ["C", "2i", 0.1625, 0.9532, 0.2339], ["C", "2i", 0.1947, 0.0897, 0.4785], ["C", "2i", 0.2113, 0.5331, 0.0406], ["C", "2i", 0.2137, 0.481, 0.9035], ["C", "2i", 0.2458, 0.4824, 0.2937], ["C", "2i", 0.2565, 0.3166, 0.879], ["C", "2i", 0.2546, 0.4214, 0.1488], ["C", "2i", 0.2985, 0.2022, 0.983], ["C", "2i", 0.2994, 0.2558, 0.1181], ["C", "2i", 0.3086, 0.8753, 0.2882], ["C", "2i", 0.3251, 0.9444, 0.4097], ["C", "2i", 0.427, 0.7365, 0.7665], ["H", "2i", -0.0045, 0.662, 0.3181], ["H", "2i", 0.0814, 0.8411, 0.7394], ["H", "2i", 0.1509, 0.9023, 0.1372], ["H", "2i", 0.2092, 0.1401, 0.5737], ["H", "2i", 0.1791, 0.6611, 0.0624], ["H", "2i", 0.1846, 0.5641, 0.8166], ["H", "2i", 0.3282, 0.0753, 0.958], ["H", "2i", 0.3319, 0.1685, 0.2012], ["H", "2i", 0.4091, 0.7605, 0.2363], ["H", "2i", 0.4393, 0.8843, 0.4513], ["O", "2i", 0.2191, 0.6068, 0.5651], ["N", "2i", 0.3087, 0.8316, 0.849], ["S", "2i", 0.4244, 0.3958, 0.3745], ["F", "2i", 0.2603, 0.2642, 0.7456]], "relaxed_in": "r²SCAN+rVV10", "starting_structure": "a measured one from the Crystallography Open Database"}, "ground_state": {"method": "r²SCAN+rVV10", "program": "dft", "energy_above_hull_meV_per_atom": 300, "magnetic_order": "none"}, "notes_on_the_results": {"notes": ["By Löwdin's projections, N's p orbital along the axis of Vzz holds 1.48 electrons, and the two across it 1.11 each on average. These counts move charge from anions to cations, so they compare only between sites with like neighbours, and to about 0.03 electron. In our tests such counts followed large changes of a gradient, but not always those of about 10%.", "Where the asymmetry is near 1, Vzz's sign and axis say little.", "The remaining notes are on the crystal's structure and ground state.", "Its volume ends 9% smaller than in the measured structure from which it began. The calculation leaves out thermal and zero-point expansion."]}, "run_times": {"this_property": ["r²SCAN+rVV10 single point with electric field gradients (60 atoms, 75 k-points): 31 s on 16 vCPUs (AMD EPYC).", "r²SCAN+rVV10 single point (60 atoms, 75 k-points): 47 s on 16 vCPUs (AMD EPYC).", "Together these used 21 vCPU-minutes."]}}